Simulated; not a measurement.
{"formula": "AgCoCr4Se8", "space_group": "F-43m", "property": "magnetocrystalline anisotropy and orbital moments", "method": {"name": "r²SCAN with spin–orbit coupling, by second variation with a local stand-in for r²SCAN's exchange–correlation kernel in the spins' response", "program": "dft", "known_error": "We haven't tested its orbital moments against measurements."}, "notes": ["Orbital moments are means over a site's atoms, within atomic spheres, in second variation, and positive where parallel to the atom's spin.", "The finest k-mesh has 125 points, with 163 empty bands and a smearing of 0.1 eV.", "An element's sites are numbered as they come in the structure.", "The remaining notes are on the crystal's structure and ground state.", "Without a U, r²SCAN can turn an insulating sulfide or selenide with moments into a metal, as r²SCAN did GaV₄S₈ in our tests, though most such metals had no gap in HSE06 either.", "r²SCAN can give a metal moments that are too large, or that the real one lacks, and can choose the wrong order."], "caution": "The crystal's structure or ground state is in some doubt; see the notes after the results.", "values": {"anisotropy_constant_MJ_per_m3": null, "spin_magnetisation_T": 0.34, "orbital_moments_μB": {"spins along a": {"Ag": 0.005, "Co": 0.113, "Cr": -0.008, "Se1": 0.002, "Se2": 0.003}}}, "structure": {"cell": {"a": 10.556}, "sites": [["Ag", "4a", 0, 0, 0], ["Co", "4c", 0.25, 0.25, 0.25], ["Cr", "16e", 0.6254, 0.6254, 0.6254], ["Se", "16e", 0.3821, 0.3821, 0.3821], ["Se", "16e", 0.8617, 0.8617, 0.8617]], "relaxed_in": "r²SCAN", "starting_structure": "a calculated one, made by putting other elements into a structure from the Materials Project or the Crystallography Open Database and relaxing it with the learned potential PET-OMat"}, "ground_state": {"method": "r²SCAN", "program": "dft", "energy_above_hull_meV_per_atom": 7, "magnetic_order": "ferrimagnetic"}, "notes_on_the_results": {"notes": ["In the calculated order, spins are parallel out to 3.74 Å, and opposed in all of the Co–Cr pairs at 4.38 Å. The real crystal's pattern can be another.", "Spin–orbit coupling is added to the collinear state by second variation. In r²SCAN the spin moments within atomic spheres are Ag −0.04, Co −2.34, Cr 2.87, Se1 −0.13, Se2 −0.14 μB.", "The crystal and its order are cubic, so to second order in the coupling no direction is favoured. The fourth-order constant that is left isn't calculated. In a metal it is usually some hundredths of a MJ/m³, but can be much more where an atom has a large orbital moment.", "The remaining notes are on the crystal's structure and ground state.", "The Co ions lie on a symmetry axis and, by a rough count from the net moment, may have their d level partly filled, and no run started from a Jahn–Teller distortion that alternates from ion to ion. So r²SCAN could have missed a gap that needs such a distortion, or an order of the orbitals or charges.", "The ground state's Fermi level lies about 0.4 eV below a gap of about 0.4 eV, with 1 hole between them for every 14 atoms."]}, "run_times": {"this_property": ["r²SCAN single point with force-theorem magnetic anisotropy (14 atoms, 5×5×5 k-mesh, spin-polarised): 2.2 min on 4 vCPUs (AMD EPYC)."]}}